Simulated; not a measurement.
{"formula": "AlH3", "space_group": "Cmcm", "property": "large polarons", "method": {"name": "r²SCAN, by Fröhlich's model and Feynman's solution of it, from the band masses, the Born charges and the vibrations at Γ", "program": "dft", "known_error": "In our tests on six simple semiconductors and halides, the electrons' coupling lay within 20% of the value that follows from measurements in five (listed by Devreese, arXiv:cond-mat/0004497) and was half of it in CuCl (whose measured phonon we took from memory), and holes, edges of d or f bands and compounds of Pb, Bi or Po weren't tested."}, "notes": ["Masses are in electron masses, at the polar phonons' energy from each band edge, and α is the Fröhlich coupling. The model leaves out short-range forces, which can trap a carrier whatever its α.", "Here k is in the reciprocal vectors of the cell that is given.", "The remaining notes are on the crystal's structure and ground state.", "The gap in r²SCAN is typically 20 to 30% too narrow, by our tests."], "caution": "Some of these results are doubtful; see the notes after them.", "values": {"electron_frohlich_coupling": 1.29, "electron_polaron_binding_meV": 180, "electron_polaron_mass_m_e": 0.73, "hole_frohlich_coupling": 1.87, "hole_polaron_binding_meV": 262, "hole_polaron_mass_m_e": 1.7, "mean_longitudinal_polar_phonon_meV": 136}, "structure": {"cell": {"a": 6.475, "b": 11.053, "c": 6.55}, "sites": [["Al", "4a", 0, 0, 0], ["Al", "8d", 0.25, 0.25, 0], ["H", "4c", 0, 0.0436, 0.25], ["H", "8f", 0, 0.2858, 0.0554], ["H", "8g", 0.2064, 0.7143, 0.25], ["H", "16h", 0.1907, 0.1024, 0.5499]], "relaxed_in": "r²SCAN", "starting_structure": "a calculated one from the Materials Project"}, "ground_state": {"method": "r²SCAN", "program": "dft", "energy_above_hull_meV_per_atom": 0, "magnetic_order": "none"}, "notes_on_the_results": {"notes": ["ε∞ is 3.57 and ε₀ is 8.50, and 1/ε∞ − 1/ε₀, as a mean over directions, is 0.163. The longitudinal polar modes that screen most lie between 87 and 245 meV.", "Electrons, at a point near k = (0.67, 0, 0.2): the conductivity mass is 0.57, and α uses ⟨√m⟩² = 0.60. Summed over the polar modes, α is 1.29, and with a mean phonon of 136 meV the length √(ħ/2mω) is 6.8 Å. The polaron is bound by 180 meV, and its mass is 0.73.", "Holes, at Γ: the conductivity mass is 1.1, and α uses ⟨√m⟩² = 1.2. Summed over the polar modes, α is 1.87, and with a mean phonon of 137 meV the length √(ħ/2mω) is 4.7 Å. That is only a few atomic spacings, so the model's values are rough. The polaron is bound by 262 meV, and its mass is 1.7. With the band's anisotropy, the coupling is taken to add to the polaron's mass as α = 2.20 would in a round band. By direction and band, the masses run from about 0.54 to 2.4 or more, so one mass stands for them only roughly."]}, "run_times": {"this_property": ["r²SCAN DFPT Γ-point phonons, permittivity and Born charges with their ground state (24 atoms, 36 k-points, further k-points of its own for the field's response): 36 s on 16 vCPUs (Intel Xeon).", "r²SCAN single point with band energies, 2 runs (24 atoms, 36 k-points): 4 s (bands at 56 k-points) and 6 s (bands at 196 k-points) on 16 vCPUs (Intel Xeon).", "Together these used 12 vCPU-minutes."]}}